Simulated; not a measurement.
{"material": "amorphous SiO₂/largely crystalline HfO₂ with an oxide layer of 75% Zr and 25% B", "family": "dipole layers between amorphous silica and largely crystalline hafnia", "design": {"dopant": "B", "codopant": "Zr", "share": 75}, "added_cations_1e14_per_cm2": {"B": 1.81, "Zr": 5.44}, "method": "Learned potentials made this structure. NEP89 quenched the two films, and PET-MAD relaxed them, and then, with every mass set to 25 u, melted the middle of the stack at 5000 K, held it at 3200 K for 4.5 ps, cooled it to 1400 K in 9 ps and then to 100 K, and relaxed it. r²SCAN at 500 eV (PAW, Γ point, dipole correction) then relaxed it for up to 12 steps, towards 0.12 eV/Å. Atoms tagged 0 stayed where the potentials put them, and those tagged 2 moved as one body. The undoped stacks' and crystalline oxides' values were calculated beforehand in the DFT code, with the same PAW files. A threshold shift is the vacuum step of a blank, which is the same stack with a layer of HfO₂, less this stack's.", "check_against_measurements": "This method missed its check: for six elements, differences between mean shifts were 0.32 V off, where 0.25 was allowed and predicting no change gives 0.44. That supports a large change's direction, and not its size. The other quantities are unchecked. No measured shift was compared for B. No measured shift was compared for Zr.", "limits": "There is no silicon channel, gate metal or fixed charge, and the layer was put at the interface by hand. The potentials have no explicit long-range electrostatics. PET-MAD's energies favour large dipoles more than r²SCAN's do, so it probably exaggerates differences between layers. The slab's free faces can set its gap. The melt's height is fixed by an assumed volume for each oxide, which the added thickness mostly repeats.", "note": "This is one small glass. Its step scatters from glass to glass by 0.6 to 1.2 V, depending on the layer, so only the mean of many is a prediction. A state's shares are as the DFT code divides it among the atoms, and another division would give other shares.", "zero_of_the_shifts": "The blank only adds HfO₂ to HfO₂, which should shift nothing, yet its vacuum step lies 0.26 ± 0.05 V from that of the stack with no layer, for an unknown cause. So the zero of these shifts is unsure by about that much, and those from the blank were mostly more negative than the measured ones. This layer's mean shift is negative from the blank and positive from the stack with no layer, so the calculation doesn't show which way it moves a threshold.", "threshold_shift_of_all_cells_V": {"mean": -0.106, "standard_error": 0.074, "cells": 128, "mean_from_the_stack_with_no_layer": 0.158}, "r2SCAN": {"vacuum_step_hafnia_less_silica_eV": -1.714, "slab_gap_eV": 4.441, "highest_filled_state_shares": {"O": 0.95, "Si": 0.02, "Hf": 0.0, "B": 0.01, "Zr": 0.02}, "lowest_empty_state_shares": {"O": 0.4, "Si": 0.0, "Hf": 0.6, "B": 0.0, "Zr": 0.0}, "threshold_shift_V": 0.748, "largest_force_left_eV_per_angstrom": 0.083, "dopants": {"B": {"effective_coordination_number": 2.96, "oxygen_bond_angstrom": 1.366, "share_of_its_oxygens_on_Si": 0.33, "share_of_its_oxygens_on_Hf": 0.17}, "Zr": {"effective_coordination_number": 4.35, "oxygen_bond_angstrom": 2.011, "share_of_its_oxygens_on_Si": 0.43, "share_of_its_oxygens_on_Hf": 0.39}}, "Si_O_Si_bridges": 42, "oxygens_on_one_Si": 12, "O_O_bonds": 0}, "HSE06_on_that_structure": {"vacuum_step_hafnia_less_silica_eV": -1.831, "slab_gap_eV": 5.548}, "structure_from_the_learned_potentials": {"cell_angstrom": [10.5, 10.5, 29.0], "elements": "O Si Si Si O O O Si O O O O O O O Si O O Si Si O O Si O O Si O O Si O Si O Si O Si O O O Si O O O O O Si Si O O O Si O O O O Si O O Si O O O O O Si O Si O Si Si Si O O O O Hf O O O Hf Hf O Hf O Hf Hf O O Hf O O O O Hf O O O O Hf Hf O O O Hf O O Hf O O O O Hf O Hf Hf O O Hf Hf Hf O O O O O O O O O Hf O O Hf Hf Hf Hf O O O O Hf O O O O O O O O O B Zr O O Zr O Zr O O O O Zr Zr O O B O Zr", "tags": "00010101100101010011101101110001011110000001000010010101011110101100010112121211111222221212111212222222112122211212121121221211112122121122211111111111111111111111111", "positions_angstrom": [[7.743, 0.365, 5.523], [9.655, 6.299, 8.142], [7.18, 1.645, 6.398], [8.127, 7.557, 15.278], [1.966, 5.513, 5.725], [2.747, 3.845, 9.685], [10.245, 7.582, 7.357], [6.063, 8.051, 13.16], [4.927, 5.56, 14.915], [6.762, 8.245, 5.329], [7.498, 1.3, 7.976], [9.815, 9.851, 9.433], [8.402, 5.485, 7.491], [8.346, 0.761, 12.106], [0.429, 5.288, 8.063], [8.9, 2.21, 11.64], [3.124, 0.401, 6.75], [3.268, 7.054, 7.487], [1.993, 9.203, 10.296], [2.918, 3.855, 11.282], [8.938, 6.214, 15.588], [9.973, 4.476, 5.772], [5.01, 5.92, 11.065], [3.151, 8.903, 11.375], [5.882, 6.712, 7.316], [0.631, 3.502, 13.246], [8.8, 8.694, 11.488], [7.094, 10.102, 10.084], [1.796, 0.036, 7.619], [5.55, 1.588, 6.199], [4.544, 6.226, 8.074], [4.788, 8.315, 14.201], [3.195, 3.532, 8.166], [9.205, 7.008, 9.536], [4.466, 2.03, 13.217], [7.787, 3.228, 11.104], [3.767, 2.598, 11.871], [1.057, 1.199, 8.514], [6.973, 10.341, 8.525], [4.412, 6.795, 5.189], [4.245, 4.676, 7.692], [9.366, 8.758, 5.337], [4.045, 2.17, 8.275], [3.704, 5.216, 11.724], [7.913, 9.271, 5.918], [8.308, 4.665, 6.094], [7.144, 5.593, 5.29], [2.264, 9.379, 8.665], [1.438, 3.819, 11.888], [2.872, 6.86, 5.91], [5.365, 10.351, 8.167], [4.629, 6.544, 9.635], [7.734, 9.245, 7.566], [6.47, 9.486, 12.534], [6.051, 6.814, 5.704], [1.34, 0.123, 10.839], [7.751, 3.126, 6.068], [9.773, 8.381, 10.219], [0.836, 8.067, 10.53], [9.554, 3.341, 16.225], [0.491, 4.87, 14.08], [1.903, 3.441, 7.154], [9.209, 8.745, 15.32], [0.908, 4.65, 6.631], [9.696, 2.871, 12.865], [7.697, 9.9, 11.568], [0.64, 10.018, 6.648], [0.274, 8.526, 6.157], [4.538, 0.976, 7.317], [0.214, 0.697, 9.801], [1.712, 7.989, 5.519], [9.875, 1.92, 10.372], [1.967, 0.568, 16.376], [2.14, 5.768, 21.99], [9.861, 2.19, 19.724], [10.113, 2.272, 21.783], [0.696, 4.087, 20.145], [2.141, 9.268, 21.992], [4.631, 2.299, 19.668], [4.522, 5.799, 19.699], [6.859, 3.886, 16.276], [9.707, 5.748, 19.636], [0.58, 9.236, 17.85], [3.606, 9.267, 23.39], [6.271, 0.524, 22.288], [7.386, 2.275, 21.99], [4.858, 5.773, 21.806], [6.271, 7.522, 22.288], [4.127, 2.942, 14.594], [4.901, 0.521, 23.762], [2.861, 7.459, 16.419], [7.717, 4.024, 23.807], [9.85, 9.204, 19.62], [2.979, 5.712, 18.359], [8.734, 3.847, 19.683], [7.383, 9.273, 21.993], [3.083, 9.318, 18.298], [3.606, 2.266, 23.39], [8.863, 2.272, 23.371], [10.155, 7.522, 23.737], [7.715, 0.525, 23.806], [10.112, 5.771, 21.783], [3.605, 5.767, 23.388], [4.858, 9.272, 21.807], [0.717, 7.543, 20.007], [2.05, 0.557, 18.456], [2.458, 7.516, 23.806], [8.704, 0.513, 19.942], [2.458, 4.017, 23.806], [4.902, 7.518, 23.763], [1.026, 0.517, 22.271], [9.674, 0.959, 16.015], [2.075, 7.539, 18.341], [1.026, 4.017, 22.268], [1.82, 4.067, 16.467], [2.458, 0.516, 23.811], [7.242, 3.858, 18.21], [8.863, 5.771, 23.37], [1.974, 3.989, 18.552], [3.438, 7.539, 19.944], [10.157, 4.019, 23.739], [8.698, 7.52, 19.916], [10.154, 0.522, 23.738], [4.902, 4.02, 23.764], [8.094, 5.749, 18.261], [4.859, 2.274, 21.807], [6.002, 0.497, 20.213], [5.844, 9.356, 18.223], [4.526, 9.289, 19.745], [5.976, 7.521, 20.156], [2.141, 2.266, 21.992], [7.157, 7.578, 18.45], [1.026, 7.518, 22.268], [8.862, 9.271, 23.37], [7.184, 0.398, 18.583], [7.385, 5.772, 21.991], [0.715, 2.238, 18.291], [6.027, 2.097, 18.222], [7.716, 7.522, 23.805], [6.271, 4.023, 22.289], [10.111, 9.272, 21.783], [3.492, 0.632, 19.928], [0.752, 0.381, 20.085], [8.511, 2.005, 17.827], [5.458, 6.304, 17.935], [0.424, 5.758, 17.976], [7.185, 4.655, 12.96], [5.504, 7.11, 12.008], [3.239, 2.322, 17.971], [9.3, 2.08, 16.641], [10.448, 5.038, 15.959], [6.166, 4.829, 10.812], [3.47, 3.942, 19.984], [2.546, 2.394, 15.728], [6.036, 2.261, 13.282], [4.758, 7.032, 16.085], [1.397, 2.393, 14.15], [8.38, 9.267, 18.15], [7.352, 7.433, 13.863], [1.446, 9.302, 14.24], [6.104, 3.987, 14.498], [3.134, 9.3, 13.33], [6.876, 7.72, 16.327], [3.83, 0.586, 13.551], [7.063, 4.238, 11.673], [5.992, 4.135, 19.892], [0.286, 9.82, 15.819]]}, "structure_after_r2SCAN": {"cell_angstrom": [10.5, 10.5, 29.0], "elements": "O Si Si Si O O O Si O O O O O O O Si O O Si Si O O Si O O Si O O Si O Si O Si O Si O O O Si O O O O O Si Si O O O Si O O O O Si O O Si O O O O O Si O Si O Si Si Si O O O O Hf O O O Hf Hf O Hf O Hf Hf O O Hf O O O O Hf O O O O Hf Hf O O O Hf O O Hf O O O O Hf O Hf Hf O O Hf Hf Hf O O O O O O O O O Hf O O Hf Hf Hf Hf O O O O Hf O O O O O O O O O B Zr O O Zr O Zr O O O O Zr Zr O O B O Zr", "tags": "00010101100101010011101101110001011110000001000010010101011110101100010112121211111222221212111212222222112122211212121121221211112122121122211111111111111111111111111", "positions_angstrom": [[7.743, 0.365, 5.523], [9.655, 6.299, 8.142], [7.18, 1.645, 6.398], [8.186, 7.536, 15.263], [1.966, 5.513, 5.725], [2.751, 3.82, 9.691], [10.245, 7.582, 7.357], [6.103, 7.98, 13.158], [4.959, 5.469, 14.928], [6.762, 8.245, 5.329], [7.498, 1.3, 7.976], [9.833, 9.828, 9.436], [8.402, 5.485, 7.491], [8.358, 0.712, 12.136], [0.429, 5.288, 8.063], [8.906, 2.156, 11.658], [3.124, 0.401, 6.75], [3.268, 7.054, 7.487], [2.009, 9.186, 10.295], [2.956, 3.781, 11.282], [9.091, 6.255, 15.592], [9.973, 4.476, 5.772], [5.028, 5.868, 11.052], [3.177, 8.872, 11.366], [5.882, 6.712, 7.316], [0.664, 3.406, 13.261], [8.813, 8.666, 11.49], [7.11, 10.102, 10.086], [1.796, 0.036, 7.619], [5.55, 1.588, 6.199], [4.544, 6.226, 8.074], [4.836, 8.235, 14.211], [3.195, 3.532, 8.166], [9.214, 6.998, 9.537], [4.486, 1.929, 13.199], [7.784, 3.162, 11.119], [3.818, 2.514, 11.843], [1.057, 1.199, 8.514], [6.973, 10.341, 8.525], [4.412, 6.795, 5.189], [4.245, 4.676, 7.692], [9.366, 8.758, 5.337], [4.045, 2.17, 8.275], [3.749, 5.135, 11.732], [7.913, 9.271, 5.918], [8.308, 4.665, 6.094], [7.144, 5.593, 5.29], [2.264, 9.379, 8.665], [1.489, 3.726, 11.917], [2.872, 6.86, 5.91], [5.365, 10.351, 8.167], [4.624, 6.521, 9.641], [7.734, 9.245, 7.566], [6.483, 9.419, 12.528], [6.051, 6.814, 5.704], [1.357, 0.105, 10.837], [7.751, 3.126, 6.068], [9.792, 8.362, 10.225], [0.854, 8.05, 10.538], [9.56, 3.331, 16.354], [0.539, 4.765, 14.111], [1.903, 3.441, 7.154], [9.187, 8.795, 15.287], [0.908, 4.65, 6.631], [9.713, 2.819, 12.874], [7.707, 9.864, 11.567], [0.64, 10.018, 6.648], [0.274, 8.526, 6.157], [4.538, 0.976, 7.317], [0.227, 0.675, 9.801], [1.712, 7.989, 5.519], [9.878, 1.881, 10.388], [2.052, 0.441, 16.375], [2.205, 5.641, 21.993], [9.928, 2.059, 19.729], [10.178, 2.146, 21.786], [0.766, 3.966, 20.146], [2.206, 9.142, 21.996], [4.701, 2.178, 19.664], [4.599, 5.676, 19.697], [6.884, 3.776, 16.269], [9.774, 5.625, 19.643], [0.637, 9.126, 17.84], [3.671, 9.14, 23.393], [6.336, 0.397, 22.291], [7.451, 2.148, 21.994], [4.923, 5.646, 21.809], [6.336, 7.395, 22.292], [4.127, 2.875, 14.55], [4.966, 0.394, 23.766], [2.917, 7.347, 16.433], [7.782, 3.897, 23.81], [9.918, 9.081, 19.624], [3.053, 5.584, 18.368], [8.806, 3.717, 19.685], [7.448, 9.147, 21.996], [3.152, 9.197, 18.312], [3.671, 2.14, 23.393], [8.928, 2.145, 23.374], [10.22, 7.396, 23.741], [7.78, 0.398, 23.809], [10.177, 5.644, 21.786], [3.67, 5.64, 23.391], [4.923, 9.146, 21.81], [0.784, 7.43, 20.019], [2.127, 0.431, 18.459], [2.523, 7.39, 23.81], [8.762, 0.39, 19.96], [2.523, 3.89, 23.809], [4.967, 7.392, 23.767], [1.091, 0.39, 22.274], [9.806, 0.954, 16.007], [2.147, 7.412, 18.358], [1.091, 3.89, 22.272], [1.857, 3.943, 16.477], [2.523, 0.39, 23.814], [7.331, 3.733, 18.196], [8.928, 5.644, 23.374], [2.055, 3.864, 18.562], [3.508, 7.412, 19.948], [10.222, 3.892, 23.742], [8.765, 7.394, 19.92], [10.219, 0.395, 23.742], [4.967, 3.894, 23.768], [8.18, 5.625, 18.254], [4.924, 2.147, 21.81], [6.066, 0.368, 20.215], [5.913, 9.228, 18.231], [4.596, 9.165, 19.748], [6.05, 7.391, 20.16], [2.206, 2.139, 21.996], [7.233, 7.447, 18.452], [1.091, 7.391, 22.272], [8.927, 9.145, 23.374], [7.252, 0.269, 18.59], [7.45, 5.646, 21.995], [0.785, 2.111, 18.294], [6.107, 1.976, 18.23], [7.781, 7.395, 23.808], [6.336, 3.896, 22.292], [10.176, 9.145, 21.786], [3.559, 0.518, 19.931], [0.818, 0.256, 20.086], [8.581, 1.865, 17.846], [5.527, 6.199, 17.931], [0.506, 5.672, 17.999], [7.138, 4.587, 12.953], [5.526, 7.044, 12.01], [3.311, 2.203, 17.969], [9.378, 2.024, 16.68], [10.521, 4.98, 15.988], [6.191, 4.787, 10.774], [3.54, 3.811, 19.997], [2.58, 2.276, 15.72], [6.059, 2.136, 13.302], [4.814, 6.945, 16.092], [1.409, 2.278, 14.163], [8.454, 9.142, 18.16], [7.397, 7.362, 13.856], [1.473, 9.196, 14.23], [6.111, 3.881, 14.499], [3.164, 9.194, 13.33], [6.944, 7.621, 16.33], [3.827, 0.5, 13.565], [7.054, 4.179, 11.657], [6.068, 4.017, 19.879], [0.336, 9.758, 15.808]]}, "run_times": ["melt and quench of 2 cells with the learned potential PET-MAD, 64 runs (167 atoms): 2,121 to 6,222 s each on 4 vCPUs (AMD EPYC, Intel Xeon).", "r²SCAN relaxation, 128 runs (167 atoms): 126 to 1,137 s each on 16 vCPUs (AMD EPYC, Intel Xeon).", "HSE06 single point, 4 runs (167 atoms): 639 to 1,405 s each on 16 vCPUs (AMD EPYC, Intel Xeon)."]}